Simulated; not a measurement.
{"material": "amorphous Zn₅₁In₃₁Al₁₈ oxide", "family": "amorphous oxide semiconductors", "design": {"base": "Zn", "second": "In", "second_percent": 31, "third": "Al", "third_percent": 18, "fourth": null, "fourth_percent": 0}, "nominal_atomic_percent": {"Al": 8.02, "In": 13.81, "O": 55.46, "Zn": 22.72}, "method": "One cell of this glass, which learned potentials quenched from the melt and DFT then relaxed. One cell's values scatter about the glass's. Springs kept the hot anions from pairing. So fast a quench leaves more disorder than a real glass has, and the composition may really crystallise or unmix. VASP then calculated the cells in r²SCAN+rVV10 at one k-point, without spin. A cell counts as relaxed if no force is over 0.15 eV/Å. A learned potential proposes how the ions follow a strain or a field, and directions in which it slides are pinned. That can leave one cell's modulus a fifth too high. The moduli are Voigt's averages, an upper bound. Neighbours are counted within 1.32 times the cation's usual distance to its three nearest anions, and their means are over the cations. The mean bond length averages each kind of bond's median. The formation energy is from the elements' crystals and molecules, whose runs had their own cutoff and k-meshes, with no correction. The electrons' responses are plain r²SCAN's. The spectrum is of independent electrons on a finer mesh, with the empty bands raised by HSE06's shift. Tauc's line is fitted where α is 30,000 to 200,000 per cm, and no gap is given where it ends well below the cells' lowest transitions. The index is at 633 nm, from ε∞ in a finite field, with that spectrum's dispersion.", "check_against_measurements": {"summary": "Against measurements on dense films and bulk glasses of oxides and oxynitrides, this method's mean error, and its root-mean-square error in a change, were: density 1% low and 5% (45 cases); Young's modulus 18% low and 21% (29 cases); index 1% high and 3% (34 cases); dielectric constant κ 3% low and 37% (76 cases); Tauc gap 13% low and 23% (31 cases, and 1 with no value). Over amorphous materials of all sorts, they were 1% high and 2% for 50 bond lengths, and 1% high and 13% for 53 coordination numbers. No formation energy or thermal conductivity was compared.", "properties": {"density": {"bar": "met", "least_change_taken_as_resolved": "12%"}, "Young's modulus": {"bar": "missed, with an error in a change of 21% (23% among films), against a bar of 11% and 64% for predicting no change", "least_change_taken_as_resolved": "26%"}, "refractive index": {"bar": "missed, with an error in a change of 4.1% among films, against a bar of 3.5% and 19% for predicting no change", "least_change_taken_as_resolved": "7%"}, "dielectric constant κ": {"bar": "missed, with an error in a change of 37% (45% among films), against a bar of 15% and 90% for predicting no change", "least_change_taken_as_resolved": "57%"}, "mean bond length": {"bar": "missed, with an error in a change of 2.7% among films, against a bar of 2% and 22% for predicting no change", "least_change_taken_as_resolved": "4%"}, "mean coordination number": {"bar": "missed, with an error in a change of 13% (15% among films), against a bar of 10% and 69% for predicting no change", "least_change_taken_as_resolved": "17%"}}}, "atoms_in_the_cell": {"Al": 8, "In": 14, "O": 56, "Zn": 23}, "density_g_per_cm3": 5.759, "youngs_modulus_gpa": 121.225, "mean_coordination": 4.733, "mean_bond_length_angstrom": 2.017, "formation_energy_ev_per_atom": -1.962, "bulk_modulus_gpa": 117.694, "shear_modulus_gpa": 45.63, "failures": [], "structure_from_the_learned_potential": {"cubic_cell_side_angstrom": 10.697, "positions_angstrom": {"Al": [[5.61, 1.02, 7.08], [3.564, 6.282, 7.739], [7.399, 0.698, 1.43], [8.584, 6.218, 2.414], [7.635, 1.549, 9.081], [10.142, 0.973, 3.288], [8.631, 8.437, 5.955], [3.429, 6.441, 4.988]], "In": [[2.173, 0.633, 0.889], [10.197, 9.069, 1.823], [0.181, 2.189, 9.257], [3.366, 9.33, 7.378], [1.874, 2.807, 3.441], [9.251, 1.401, 6.112], [2.478, 9.49, 3.463], [1.999, 8.386, 10.182], [6.665, 5.724, 5.127], [10.096, 9.801, 8.923], [1.801, 1.165, 6.394], [2.553, 6.161, 1.926], [7.729, 6.714, 8.577], [1.405, 4.218, 6.517]], "O": [[1.802, 5.823, 7.885], [1.589, 9.194, 1.388], [3.556, 9.79, 10.488], [8.883, 2.916, 9.113], [9.089, 10.055, 5.488], [1.84, 5.657, 5.172], [3.145, 4.242, 2.443], [9.704, 5.946, 8.657], [3.79, 7.638, 6.248], [4.914, 6.33, 3.933], [5.024, 2.748, 7.577], [0.71, 0.391, 10.156], [1.025, 8.652, 8.348], [2.095, 9.856, 5.629], [10.669, 0.785, 7.547], [0.363, 4.414, 3.262], [10.052, 7.175, 2.702], [7.305, 5.241, 7.06], [5.929, 4.292, 1.332], [1.449, 6.439, 0.174], [8.273, 5.295, 3.862], [6.785, 5.131, 9.622], [4.358, 6.979, 1.076], [9.086, 5.1, 1.056], [10.221, 7.549, 5.743], [0.825, 3.732, 10.504], [5.979, 0.759, 8.899], [6.423, 10.028, 0.907], [0.327, 10.034, 3.471], [4.697, 9.234, 3.648], [6.526, 8.097, 9.566], [3.81, 1.846, 0.026], [7.288, 7.31, 1.931], [10.044, 3.693, 6.283], [7.484, 1.568, 7.191], [4.009, 5.116, 9.166], [7.152, 7.761, 5.324], [5.396, 1.297, 5.285], [9.564, 8.275, 10.655], [8.387, 10.694, 9.469], [5.58, 9.826, 6.959], [3.019, 0.832, 2.86], [5.902, 3.851, 4.524], [8.95, 0.169, 2.092], [7.253, 2.024, 0.197], [8.533, 8.495, 7.723], [2.664, 2.857, 5.373], [3.607, 7.752, 8.802], [8.761, 2.072, 4.075], [3.476, 0.662, 7.582], [4.264, 5.268, 6.404], [0.408, 1.55, 4.793], [6.18, 1.467, 2.52], [1.826, 2.85, 8.059], [0.494, 1.88, 2.07], [2.421, 7.385, 3.591]], "Zn": [[5.744, 4.416, 8.072], [5.173, 5.497, 0.024], [8.934, 4.283, 7.736], [10.168, 6.285, 10.551], [7.723, 3.962, 0.203], [6.853, 2.206, 4.246], [9.526, 3.916, 4.37], [0.235, 9.426, 5.344], [6.961, 9.658, 8.388], [5.511, 7.745, 2.593], [3.583, 2.258, 8.814], [4.858, 0.492, 3.591], [5.278, 2.534, 1.063], [4.502, 3.292, 5.756], [4.996, 4.552, 2.976], [2.079, 4.839, 9.634], [10.635, 3.792, 1.476], [4.793, 8.24, 10.327], [5.489, 8.756, 5.377], [0.425, 6.48, 4.155], [5.08, 0.213, 10.447], [0.268, 7.009, 7.504], [7.619, 8.565, 0.457]]}}, "structure_relaxed_by_dft": {"cubic_cell_side_angstrom": 10.678, "positions_angstrom": {"Al": [[5.585, 1.023, 7.074], [3.56, 6.264, 7.732], [7.372, 0.693, 1.437], [8.564, 6.207, 2.404], [7.615, 1.546, 9.072], [10.119, 0.963, 3.281], [8.613, 8.424, 5.932], [3.424, 6.442, 4.98]], "In": [[2.158, 0.629, 0.881], [10.185, 9.053, 1.81], [0.169, 2.181, 9.241], [3.345, 9.312, 7.387], [1.877, 2.79, 3.428], [9.228, 1.405, 6.104], [2.471, 9.472, 3.454], [2.006, 8.344, 10.172], [6.646, 5.719, 5.123], [10.08, 9.774, 8.902], [1.799, 1.162, 6.381], [2.542, 6.124, 1.936], [7.732, 6.702, 8.561], [1.404, 4.209, 6.502]], "O": [[1.8, 5.809, 7.87], [1.593, 9.173, 1.384], [3.541, 9.782, 10.452], [8.86, 2.907, 9.103], [9.061, 10.047, 5.471], [1.847, 5.642, 5.157], [3.153, 4.204, 2.421], [9.699, 5.933, 8.638], [3.784, 7.634, 6.242], [4.902, 6.324, 3.922], [5.007, 2.751, 7.562], [0.676, 0.384, 10.152], [1.048, 8.645, 8.329], [2.104, 9.84, 5.617], [10.649, 0.776, 7.534], [0.387, 4.413, 3.253], [10.034, 7.162, 2.678], [7.296, 5.244, 7.046], [5.934, 4.292, 1.334], [1.452, 6.411, 0.182], [8.263, 5.301, 3.862], [6.788, 5.13, 9.612], [4.329, 6.973, 1.073], [9.072, 5.083, 1.061], [10.205, 7.539, 5.718], [0.822, 3.713, 10.488], [5.955, 0.776, 8.889], [6.396, 9.999, 0.914], [0.325, 10.011, 3.465], [4.678, 9.221, 3.635], [6.522, 8.081, 9.534], [3.782, 1.857, 0.042], [7.271, 7.295, 1.912], [10.029, 3.675, 6.266], [7.466, 1.569, 7.183], [4.009, 5.097, 9.15], [7.128, 7.754, 5.311], [5.383, 1.293, 5.28], [9.559, 8.257, 10.616], [8.366, 10.666, 9.441], [5.561, 9.811, 6.959], [3.005, 0.839, 2.852], [5.905, 3.845, 4.524], [8.925, 0.157, 2.087], [7.234, 2.012, 0.201], [8.539, 8.477, 7.703], [2.661, 2.85, 5.36], [3.611, 7.727, 8.795], [8.749, 2.067, 4.054], [3.474, 0.664, 7.567], [4.27, 5.27, 6.39], [0.408, 1.544, 4.784], [6.157, 1.469, 2.519], [1.817, 2.844, 8.047], [0.486, 1.867, 2.061], [2.416, 7.373, 3.583]], "Zn": [[5.746, 4.401, 8.075], [5.177, 5.508, 0.028], [8.916, 4.268, 7.718], [10.164, 6.248, 10.528], [7.708, 3.947, 0.219], [6.846, 2.197, 4.246], [9.511, 3.915, 4.348], [0.241, 9.425, 5.345], [6.951, 9.642, 8.358], [5.5, 7.745, 2.577], [3.576, 2.256, 8.808], [4.84, 0.496, 3.59], [5.243, 2.546, 1.08], [4.494, 3.294, 5.742], [4.997, 4.546, 2.977], [2.08, 4.815, 9.617], [10.61, 3.775, 1.477], [4.799, 8.238, 10.315], [5.461, 8.749, 5.371], [0.426, 6.475, 4.142], [5.062, 0.228, 10.439], [0.278, 7.0, 7.481], [7.617, 8.558, 0.442]]}}, "run_times": ["melt and quench on the learned potential PET-MAD-S 1.6 (with VASP's single points, to correct its pressure), 6 runs (101 atoms): 2,622 to 4,436 s each on 16 vCPUs (AMD EPYC).", "r²SCAN+rVV10 relaxation in VASP, 6 runs (101 atoms): 921 to 5,617 s each on 16 vCPUs (AMD EPYC, Intel Xeon).", "r²SCAN response to a field in VASP, 4 runs (101 atoms): 1,322 to 5,087 s each on 16 vCPUs (AMD EPYC, Intel Xeon).", "r²SCAN+rVV10 force constants in VASP, 4 runs (101 atoms): 2,130 to 3,212 s each on 16 vCPUs (AMD EPYC, Intel Xeon).", "r²SCAN+rVV10 elastic constants in VASP, 6 runs (101 atoms): 2,708 to 3,767 s each on 16 vCPUs (AMD EPYC).", "HSE06 levels in VASP, 4 runs (101 atoms): 204 to 428 s each on 16 vCPUs (AMD EPYC, Intel Xeon).", "r²SCAN optical spectrum in VASP, 4 runs (101 atoms): 1,107 to 2,298 s each on 16 vCPUs (AMD EPYC, Intel Xeon)."]}